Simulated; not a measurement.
{"formula": "Ba3In4O9", "space_group": "R32", "property": "point defect", "of": {"defect": "O vacancy", "site_is_one_of": [["O", "9d", 0.4595, 0, 0], ["O", "18f", 0.0129, 0.5396, 0.4434]]}, "method": {"name": "DD-RSH-CAM supercell at one k-point, with the atoms held where r²SCAN left them after a search in PBEsol, and corrected for its size", "program": "VASP 6.6.1, with our DFT code for the band gap and the permittivities, and pydefect 0.10.1 for the correction", "known_error": "Seven anion vacancies' levels were 0.2 eV from measured ones on average."}, "notes": ["The remaining notes are on the crystal's structure and ground state.", "The gap of an oxide of Zn, Cd, In or tetravalent Sn in r²SCAN is often half the real one."], "caution": "Some of these results are doubtful; see the notes after them.", "structure": {"cell": {"a": 5.91, "c": 24.476}, "sites": [["Ba", "3a", 0, 0, 0], ["Ba", "6c", 0, 0, 0.4196], ["In", "6c", 0, 0, 0.1593], ["In", "6c", 0, 0, 0.2822], ["O", "9d", 0.4595, 0, 0], ["O", "18f", 0.0129, 0.5396, 0.4434]], "relaxed_in": "r²SCAN", "starting_structure": "a calculated one, made by putting other elements into a structure from the Materials Project or the Crystallography Open Database and relaxing it with the learned potential PET-OMat"}, "values": {"host_band_gap_eV": 4.12, "stable_charges": [2, 1, 0], "further_charges_may_be_stable": true, "transition_levels": [{"charges": "+2/+1", "above_valence_band_eV": 3.39, "below_conduction_band_eV": 0.73}, {"charges": "+1/0", "above_valence_band_eV": 3.51, "below_conduction_band_eV": 0.61}]}, "ground_state": {"method": "r²SCAN", "program": "our DFT code", "energy_above_hull_meV_per_atom": 18, "magnetic_order": "none"}, "notes_on_the_results": {"notes": ["The perfect crystal gains by a distortion that a defect or a carrier set off in another calculation, so it is probably unstable at 0 K, and these numbers are for the undistorted form.", "Charges from +2 to 0 were calculated, in a supercell of 64 atoms whose images lie 10.6 Å apart. There, at one mean-value k-point, away from Γ, VASP relaxed eight defect structures with PBEsol, and then, with r²SCAN, the best at each charge that the defect held. A relaxation stops, often at its first step in the second functional, once it is predicted to gain under 4 meV more in the first or 8 meV in the second, and that gain is counted. One that runs out of steps may have up to 50 meV left. The size correction (after Kumagai and Oba) uses a static permittivity taken as 21 to 32 by axis. In our DFT code's perturbation theory with r²SCAN a polar vibration is imaginary, at 25i cm⁻¹, so the crystal has no static permittivity of its own, and that vibration is taken as real and very soft.", "VASP then ran DD-RSH-CAM on three of the defect's structures and on the perfect cell, with the atoms held. Those are the states that were stable in r²SCAN or might become so, and the hybrid hasn't tested any other charge. The valence-band top is the perfect cell's highest level, moved by r²SCAN's step from its k-point to the true top, and the gap of 4.1 eV is DD-RSH-CAM's by our DFT code. DD-RSH-CAM's share of exact exchange falls from 100% at short range to 23% at long range, which is the inverse of the crystal's electronic permittivity, and is half way between at 0.3 Å.", "As the Fermi level rises through the gap, the defect's charge goes from +2 to +1, then 0. (+2/+1) lies 3.39 eV above the valence-band top and 0.73 eV below the conduction-band bottom. (+1/0) lies 3.51 eV above the valence-band top and 0.61 eV below the conduction-band bottom. No negative state was found to be stable in the gap.", "Counting from the valence-band top, the study from r²SCAN's energies, in HSE06's gap of 3.1 eV, has (+2/+1) at 2.65 eV; (+1/0) at 2.69 eV. That puts (+2/+1) 0.43 eV and (+1/0) 0.39 eV below HSE06's conduction-band bottom.", "At a charge of +2, its 2 nearest In (at first 2.13 Å away) move about 0.05 Å outwards. At a charge of +1, with one unpaired electron and 43% of the atoms' spin on two In and two O, its 2 nearest In (at first 2.13 Å away) move about 0.05 Å inwards. At a charge of 0, its 2 nearest In (at first 2.13 Å away) move about 0.3 Å inwards.", "It didn't settle on every site, so a lower one may have been missed. No run was made at a negative charge, since the search stops where PBEsol shows no level of the defect's own for more electrons, so such a state isn't ruled out.", "The charge +1 is stable by only 0.06 eV, which is within this method's error, so it may not be stable at all. In our tests on nine oxides of Zn, Cd or main-group metals, DD-RSH-CAM's gap was always wider than the measured one, by 0.7 eV on average. So this gap may be too wide, and levels may lie nearer one edge or both than is given."]}, "run_times": {"this_property": ["Our DFT code, r²SCAN DFPT permittivity and Born charges with their ground state (16 atoms, 108 k-points, further k-points of its own for the field's response): 25 s on 16 vCPUs (AMD EPYC).", "Our DFT code, RPA@r²SCAN dielectric matrix at one q-point with its ground state (16 atoms, 4 k-points, 1,030 empty bands, 150 eV screening cutoff): 11 s on 16 vCPUs (AMD EPYC).", "Our DFT code, DD-RSH-CAM single point (16 atoms, 49 k-points): 53 s on 16 vCPUs (AMD EPYC).", "Our DFT code, DD-RSH-CAM's screened stand-in single point with band energies (16 atoms, 49 k-points, bands at 2 k-points): 1.9 min on 16 vCPUs (AMD EPYC).", "Our DFT code, r²SCAN single point (16 atoms, 49 k-points): 11 s on 4 vCPUs (Intel Xeon 6975P-C).", "Our DFT code, HSE06 single point with band energies (16 atoms, 49 k-points, bands at 2 k-points): 1.8 min on 16 vCPUs (AMD EPYC).", "Our DFT code, r²SCAN single point with band energies (16 atoms, 108 k-points, bands at 4 k-points): 19 s on 4 vCPUs (AMD EPYC).", "Our DFT code, r²SCAN DFPT Γ-point phonons, permittivity and Born charges with their ground state (16 atoms, 108 k-points, further k-points of its own for the field's response): 36 s on 16 vCPUs (AMD EPYC).", "pydefect, finite-size charge corrections, 9 runs: 2 to 3 s each on 4 vCPUs (AMD EPYC), summing to 24 s.", "Its runs, timed or not, include those on the perfect crystal, and the semilocal search for the defect's structures."]}}